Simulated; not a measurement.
{"formula": "CaLaMgZn", "space_group": "P4mm", "property": "electric field gradients and quadrupole couplings", "method": {"name": "r²SCAN", "program": "dft", "known_error": "In our tests on 74 crystals, none a known magnet or with a U, 83 quadrupole couplings lay typically 10% from the measured ones, but small ones can be far off, and in four salts with nearly degenerate d orbitals Fe's Mössbauer splittings were mostly 1.6 to 3 times too large."}, "notes": ["The gradients are for atoms at rest. Vzz is the tensor's principal value of largest size. A coupling is the size of eQVzz/h, for the isotope's tabulated quadrupole moment Q (Stone, IAEA, INDC(NDS)-0833, 2021).", "The gradients are those of the magnetic state, whose order, uneven filling of the orbitals or slight distortion can give a site a gradient or an asymmetry that the structure's symmetry forbids. Where it makes a site's atoms differ, the largest is given. An NQR line leaves out the hyperfine field of that order, which would split it."], "caution": "Some of these results are doubtful; see the notes after them.", "structure": {"cell": {"a": 3.708, "c": 8.287}, "sites": [["Ca", "1a", 0, 0, 0], ["La", "1a", 0, 0, 0.4396], ["Mg", "1b", 0.5, 0.5, 0.7277], ["Zn", "1b", 0.5, 0.5, 0.2125]], "relaxed_in": "r²SCAN", "starting_structure": "a calculated one from the Alexandria database"}, "values": {"sites": {"Ca": {"Vzz_1e21_V_per_m2": 0.11, "asymmetry": 0.0, "isotope": "43Ca", "quadrupole_coupling_size_MHz": 0.105, "highest_NQR_line_MHz": 0.023}, "La": {"Vzz_1e21_V_per_m2": -4.68, "asymmetry": 0.0, "Vzz_axis": "along c", "isotope": "139La", "quadrupole_coupling_size_MHz": 23.3, "highest_NQR_line_MHz": 5.0}, "Mg": {"Vzz_1e21_V_per_m2": -0.32, "asymmetry": 0.0, "isotope": "25Mg", "quadrupole_coupling_size_MHz": 1.55, "highest_NQR_line_MHz": 0.466}, "Zn": {"Vzz_1e21_V_per_m2": -0.72, "asymmetry": 0.0, "isotope": "67Zn", "quadrupole_coupling_size_MHz": 2.13, "highest_NQR_line_MHz": 0.638}}}, "ground_state": {"method": "r²SCAN", "program": "dft", "energy_above_hull_meV_per_atom": 35, "magnetic_order": "ferromagnetic", "kind_of_order_is_decided_in_this_method": false}, "notes_on_the_results": {"notes": ["At Ca, Mg and Zn, a coarser mesh of k-points may change the gradient by up to a quarter, or by 0.04 × 10²¹ V/m² where it is small.", "The remaining notes are on the crystal's structure and ground state.", "The magnetic order is undecided, since a rougher run with opposed spins, which are slight within the atomic spheres, ended near or below parallel spins and wasn't followed up. DFT often gives a metal weak moments that the real one lacks, so this one's may not be real."]}, "run_times": {"this_property": ["r²SCAN single point with electric field gradients, 2 runs (4 atoms, spin-polarised): 54 s (3,388 k-points) and 99 s (8,712 k-points) on 16 vCPUs (AMD EPYC)."]}}